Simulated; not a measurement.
{"formula": "BaRuIrP2", "space_group": "I-4m2", "property": "optical response and colour of a metal", "method": {"name": "r²SCAN", "program": "dft", "known_error": "In our tests on 21 metals, its reflectance near 633 nm missed the measured one by 4 percentage points in the median, but by 19 to 28 in copper, TiN and AuAl₂, and in an earlier test by 38 in VN."}, "notes": ["The spectrum is that of independent particles, without local fields or spin–orbit coupling. The free electrons' damping isn't calculated, but taken as 0.1 eV. The transitions between bands are smeared by 0.1 eV, and their lifetimes, which would smooth peaks and dips, are left out.", "A reflectance is a flat surface's at normal incidence, and the colour is that of its mirror reflection in daylight. They and ε are means over polarisations. The film is free-standing and has that mean ε, and the sunlight is AM1.5G. The sphere is far smaller than the wavelength, and a value for a range is a mean over photon energy. The dip is the lowest clear local minimum from 390 to 750 nm, and its place is only rough.", "The lowest plasmon is taken as the first energy at which ε₁ rises through zero with an ε₂ under 2, or under 5 if that zero is sharp. The strongest peak of energy loss can lie far higher."], "values": {"unscreened_plasma_energy_of_free_electrons_eV": 3.48, "least_unscreened_plasma_energy_over_polarisations_eV": 2.13, "polarisation_of_plasmon_and_onset": "across c", "lowest_plasmon_eV": 0.92, "interband_onset_eV": null, "width_of_clear_window_above_plasmon_eV": 0.0, "reflectance_percent": {"450 nm": 35, "550 nm": 43, "633 nm": 47, "650 nm": 47}, "permittivity_at_633_nm": {"ε1": 5.3, "ε2": 17}, "dip_in_reflectance": {"wavelength_nm": 460, "reflectance_percent": 34}, "interband_ε2": {"0.5 eV": 8.4, "0.75 eV": 4.8, "1 eV": 4.5, "1.25 eV": 9.7, "1.5 eV": 12, "2 eV": 16, "3 eV": 11, "5 eV": 7.0}, "colour_CIELAB": {"L*": 71, "a*": 3, "b*": 9, "C*": 10}, "sunlight_absorbed_by_an_opaque_piece_percent": 57, "daylight_through_a_10_nm_film_percent": 34, "width_of_hyperbolic_range_eV": 0.0, "absorption_of_a_small_sphere_in_water_um2_per_um3": {"400 to 700 nm": 15, "700 to 1350 nm": 4.9}, "mean_interband_ε2_from_800_to_2500_nm": 7.4}, "structure": {"cell": {"a": 3.996, "c": 12.544}, "sites": [["Ba", "2a", 0, 0, 0], ["Ru", "2c", 0, 0.5, 0.25], ["Ir", "2d", 0, 0.5, 0.75], ["P", "4e", 0, 0, 0.3457]], "relaxed_in": "r²SCAN", "starting_structure": "a calculated one from the Open Quantum Materials Database"}, "ground_state": {"method": "r²SCAN", "program": "dft", "energy_above_hull_meV_per_atom": 0, "magnetic_order": "none"}, "notes_on_the_results": {"notes": ["The free electrons' plasma energy is 3.48 eV (4.0 across c and 2.1 along c). The plasmon is given for light polarised across c, where the crystal conducts best. With the transitions between bands, the lowest plasmon lies at 0.92 eV, where that polarisation's ε₁ rises through zero and ε₂, with the free electrons' part, is 4.2. With such a loss a zero counts only if its width is under a fifth of its energy, and this one's width is 0.16 eV, which depends on the assumed damping. By axis, the lowest plasmons are: 0.92 eV across c and none under 8 eV (a zero at 0.58 eV is too damped) along c.", "Up to 8 eV, the mean ε₂ of the transitions between bands has local peaks of 17 at 1.8 eV, 12 at 3.2 eV and 9.4 at 5.2 eV. For light polarised across c, the ε₂ of the transitions between bands is already over 1 at 0.3 eV, the lowest energy that is looked at, so no onset is given. It is over 1 at the plasmon, so no clear window, in which it would stay under 1, opens there.", "At 633 nm, depending on the polarisation, it reflects 46% across c and 50% along c, a contrast of 3 points by the unrounded values.", "Between 0.5 and 5 eV, a small sphere of it in water absorbs with its most prominent peak at 0.87 eV, where its cross-section for each volume is 15 μm² per μm³ and ε is −2.9 + 4.5i for the polarisation that absorbs most. By 5 eV that cross-section has risen further, to 33. The sphere's plasmon needs ε₁ near −3.5 and a small ε₂.", "From 5.27 eV to 6.58 eV, ε₁ is negative for one polarisation and positive for another, and that is the widest of several such stretches. But to count as hyperbolic it has to be larger in size than ε₂ in both, and no such range is 0.05 eV wide. Within that stretch it comes nearest at 5.76 eV, where ε is −1.4 + 6.7i across c and 4.9 + 6.5i along c."]}, "run_times": {"this_property": ["r²SCAN single point with independent-particle optics (5 atoms, 576 k-points, 73 bands, k·p interpolation between the k-points): 47 s on 4 vCPUs (AMD EPYC)."]}}